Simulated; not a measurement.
{"material": "amorphous Nd₀.₆Ta₀.₄O₁.₁₆N₀.₅ on GaN", "family": "amorphous insulators on GaN and silicon carbide", "design": {"channel": "GaN", "host": "Nd", "guest": "Ta", "share": 0.4, "nitrogen": 0.3}, "what": "one cell of amorphous Nd₀.₆Ta₀.₄O₁.₁₆N₀.₅", "formula": "Nd21Ta14N17O41", "method": "Quenched from the melt with the learned potential PET-MAD, which also gave the vibrations, and relaxed with its cell in r²SCAN (our DFT code). The gap with vibrations is from one snapshot, so its difference from the gap at rest is noisy. A gap is at Γ. It passes over one filled level for every 20 anions, and up to as many empty ones that are spread over fewer than ten atoms. The optical permittivity is from r²SCAN in VASP.", "check_against_measurements": {"summary": "Barriers for holes were compared with 18 photoemission values from three groups, mostly of simple oxides on GaN. A change of insulator within one group's values was 0.63 eV off, against 1.03 eV for predicting no change, but among the metal oxides alone it was hardly better than predicting no change. Barriers for electrons failed the same check (1.6 eV off, no better than no change), and oxynitrides, the interface's own dipole and the other properties are unchecked.", "properties": {"barrier for holes": {"bar": "missed, with an error in a change of 0.63 eV, where 0.5 was allowed and predicting no change gives 1.03", "least_change_taken_as_resolved": "0.65 eV"}}, "failed": {"barrier for electrons": "an error in a change of 1.63 eV, against a bar of 0.50 and 1.60 for predicting no change"}}, "known_limit": "Against 12 measured cases on GaN and SiC, ten of this method's conduction edges were within about 0.8 eV, as often high as low. MgO's was about 3 eV too low, and that of an oxide of Al and Ti 1.5 eV too high. So a change in the barrier for electrons between insulators was no better than predicting none. Where our DFT code holds a lanthanide's 4f shell in the core, it uses pslibrary's PAW files with an added f projector. That projector was set by agreement with VASP, so a repeat in VASP isn't wholly independent.", "caveats": ["The learned potential treated Nd as La. DFT has Nd with its 4f shell in the core, so the edges leave out any 4f levels.", "By our own rule, a cell is partly crystallised if its cations' strongest Bragg peak is over half a perfect crystal's. Glassy ones have 0.15 to 0.4 of it, and some lie between.", "The hybrid's gaps of these glasses can miss those of real films by about 2 eV either way. Silica's is 9.9 eV against a measured 8.9 (Afanas'ev and Stesmans, 2000), and MgO's barriers on GaN are 2.3 eV for holes and 0.1 for electrons, against a measured 1.2 and 2.8 (Supardan and colleagues, 2019)."], "quench_ps": 13.8, "partly_crystallised": false, "density_g_cm3": 7.143, "optical_permittivity_zz": 4.65, "gap_ev": {"r2scan": 2.902, "hse06": 3.62, "dielectric_dependent_pbe0": 4.107, "dielectric_dependent_pbe0_with_vibrations": 4.148}, "cations": {"Nd": {"anions_around": 6.857, "median_bond_angstrom": 2.463}, "Ta": {"anions_around": 5.286, "median_bond_angstrom": 1.974}}, "largest_force_left_ev_angstrom": 0.038, "structure_from_learned_potential": {"lattice_angstrom": [[11.584, 0.0, 0.0], [0.0, 11.584, 0.0], [0.0, 0.0, 11.584]], "sites_fractional": [["O", 0.117, 0.7256, 0.4294], ["Nd", 0.2608, 0.2078, 0.2123], ["Ta", 0.3271, 0.9455, 0.6883], ["O", 0.3048, 0.021, 0.2666], ["O", 0.2423, 0.5101, 0.9679], ["O", 0.5833, 0.7462, 0.4501], ["N", 0.1449, 0.2769, 0.8526], ["O", 0.3081, 0.1243, 0.0224], ["Nd", 0.9793, 0.2923, 0.7161], ["Ta", 0.1815, 0.5801, 0.4529], ["Nd", 0.7236, 0.4067, 0.9096], ["Nd", 0.5014, 0.7038, 0.894], ["O", 0.0118, 0.959, 0.518], ["N", 0.7699, 0.9026, 0.3972], ["O", 0.5233, 0.8993, 0.9963], ["Nd", 0.2028, 0.7026, 0.8065], ["Ta", 0.1543, 0.1336, 0.9312], ["Nd", 0.7683, 0.5014, 0.5209], ["N", 0.6798, 0.836, 0.183], ["O", 0.92, 0.3053, 0.5034], ["O", 0.675, 0.13, 0.5429], ["O", 0.2111, 0.4256, 0.3793], ["O", 0.8417, 0.251, 0.8784], ["Nd", 0.9156, 0.5169, 0.2219], ["O", 0.3576, 0.5768, 0.1499], ["Ta", 0.9038, 0.7451, 0.9521], ["Ta", 0.8288, 0.9269, 0.2447], ["Nd", 0.0301, 0.9632, 0.7207], ["O", 0.0037, 0.0766, 0.8972], ["N", 0.2032, 0.7881, 0.1964], ["Ta", 0.0566, 0.3421, 0.4163], ["N", 0.2417, 0.0365, 0.8081], ["Nd", 0.3353, 0.928, 0.0939], ["Nd", 0.4312, 0.1623, 0.8532], ["O", 0.8327, 0.0886, 0.244], ["Nd", 0.549, 0.2797, 0.5842], ["N", 0.8287, 0.4416, 0.7165], ["N", 0.0587, 0.717, 0.0198], ["Nd", 0.7386, 0.1014, 0.7789], ["O", 0.2188, 0.5812, 0.6069], ["O", 0.5972, 0.7297, 0.7055], ["O", 0.1319, 0.9852, 0.0689], ["O", 0.1475, 0.3238, 0.584], ["Ta", 0.4, 0.4503, 0.028], ["Ta", 0.9142, 0.5745, 0.7596], ["O", 0.5464, 0.5151, 0.9856], ["O", 0.4776, 0.0257, 0.6978], ["N", 0.9895, 0.8849, 0.2824], ["O", 0.3783, 0.8154, 0.7717], ["O", 0.8592, 0.3856, 0.0742], ["Ta", 0.6843, 0.8996, 0.0247], ["O", 0.9059, 0.1213, 0.6683], ["Ta", 0.6635, 0.7152, 0.311], ["Nd", 0.8635, 0.0956, 0.4728], ["N", 0.8839, 0.8764, 0.0705], ["O", 0.142, 0.1986, 0.3959], ["O", 0.3944, 0.3492, 0.898], ["N", 0.9476, 0.772, 0.7973], ["O", 0.3838, 0.59, 0.7716], ["O", 0.6081, 0.2521, 0.7821], ["O", 0.3341, 0.6199, 0.4077], ["Nd", 0.8931, 0.1748, 0.0644], ["Nd", 0.0632, 0.418, 0.9888], ["O", 0.9853, 0.3367, 0.2741], ["O", 0.3034, 0.7403, 0.983], ["Nd", 0.9223, 0.7812, 0.4737], ["Nd", 0.5915, 0.9404, 0.5291], ["Nd", 0.2698, 0.4185, 0.7511], ["N", 0.8583, 0.5816, 0.9186], ["Nd", 0.4353, 0.4671, 0.3176], ["O", 0.0949, 0.2277, 0.0746], ["N", 0.7232, 0.7913, 0.905], ["O", 0.3861, 0.8694, 0.5367], ["Ta", 0.2163, 0.6527, 0.1045], ["O", 0.0672, 0.5162, 0.7828], ["O", 0.7216, 0.0548, 0.9874], ["Ta", 0.2724, 0.218, 0.5339], ["N", 0.8032, 0.6381, 0.3523], ["O", 0.5826, 0.5913, 0.254], ["N", 0.4062, 0.3471, 0.1511], ["O", 0.0164, 0.5124, 0.4369], ["N", 0.3642, 0.2567, 0.6634], ["Nd", 0.4384, 0.6707, 0.5834], ["N", 0.7644, 0.9186, 0.6576], ["N", 0.833, 0.6613, 0.6296], ["Nd", 0.2009, 0.9149, 0.4094], ["O", 0.5694, 0.4708, 0.515], ["O", 0.1835, 0.8466, 0.6636], ["Ta", 0.7526, 0.7778, 0.73], ["O", 0.1042, 0.5375, 0.1611], ["O", 0.2554, 0.0577, 0.5585], ["Ta", 0.0544, 0.859, 0.1293], ["O", 0.3907, 0.2544, 0.4273]]}, "structure_after_r2scan": {"lattice_angstrom": [[11.074, -0.053, 0.06], [-0.053, 11.785, -0.031], [0.06, -0.031, 11.502]], "sites_fractional": [["O", 0.1193, 0.7246, 0.4335], ["Nd", 0.2659, 0.2022, 0.2113], ["Ta", 0.325, 0.9448, 0.6904], ["O", 0.3061, 0.021, 0.2669], ["O", 0.2447, 0.5029, 0.966], ["O", 0.5798, 0.7417, 0.4496], ["N", 0.1536, 0.2694, 0.8515], ["O", 0.3133, 0.1204, 0.0215], ["Nd", 0.979, 0.2983, 0.7122], ["Ta", 0.1769, 0.5843, 0.4734], ["Nd", 0.7134, 0.3991, 0.8991], ["Nd", 0.5037, 0.7044, 0.892], ["O", 0.0205, 0.9627, 0.5134], ["N", 0.7653, 0.9117, 0.4029], ["O", 0.519, 0.8917, 0.9962], ["Nd", 0.1917, 0.7072, 0.8113], ["Ta", 0.1514, 0.1289, 0.9325], ["Nd", 0.7973, 0.4971, 0.4961], ["N", 0.6714, 0.8399, 0.1867], ["O", 0.9075, 0.302, 0.5123], ["O", 0.6807, 0.1184, 0.552], ["O", 0.1875, 0.4469, 0.3696], ["O", 0.8475, 0.2518, 0.8717], ["Nd", 0.8769, 0.533, 0.1794], ["O", 0.3545, 0.5685, 0.1578], ["Ta", 0.9031, 0.7383, 0.9515], ["Ta", 0.8237, 0.9323, 0.2499], ["Nd", 0.023, 0.963, 0.721], ["O", 0.9934, 0.0706, 0.9017], ["N", 0.2061, 0.7833, 0.1987], ["Ta", 0.044, 0.3579, 0.418], ["N", 0.2366, 0.0347, 0.8076], ["Nd", 0.3379, 0.9264, 0.0944], ["Nd", 0.4233, 0.1698, 0.8427], ["O", 0.8276, 0.091, 0.2419], ["Nd", 0.5687, 0.276, 0.5785], ["N", 0.8148, 0.4391, 0.7136], ["N", 0.062, 0.7157, 0.0187], ["Nd", 0.7446, 0.1022, 0.7734], ["O", 0.2215, 0.5995, 0.6296], ["O", 0.597, 0.7596, 0.6956], ["O", 0.1352, 0.9762, 0.0625], ["O", 0.1494, 0.3262, 0.5781], ["Ta", 0.4062, 0.4505, 0.0314], ["Ta", 0.9087, 0.5645, 0.7577], ["O", 0.5555, 0.5244, 0.9898], ["O", 0.484, 0.0198, 0.7081], ["N", 0.9911, 0.893, 0.2842], ["O", 0.3715, 0.8105, 0.7708], ["O", 0.8448, 0.3692, 0.07], ["Ta", 0.6875, 0.8952, 0.0228], ["O", 0.9194, 0.1242, 0.6658], ["Ta", 0.6617, 0.7161, 0.3089], ["Nd", 0.8764, 0.0984, 0.4717], ["N", 0.8798, 0.8712, 0.0699], ["O", 0.1155, 0.2162, 0.376], ["O", 0.4134, 0.3556, 0.8952], ["N", 0.9569, 0.7675, 0.7988], ["O", 0.4068, 0.5824, 0.7681], ["O", 0.6124, 0.2494, 0.7775], ["O", 0.3456, 0.5987, 0.4313], ["Nd", 0.8798, 0.1714, 0.0578], ["Nd", 0.0609, 0.4053, 0.9866], ["O", 0.9239, 0.4083, 0.3166], ["O", 0.3094, 0.7308, 0.9849], ["Nd", 0.9185, 0.7898, 0.4751], ["Nd", 0.6007, 0.9298, 0.5438], ["Nd", 0.2774, 0.4251, 0.7556], ["N", 0.8578, 0.5733, 0.9229], ["Nd", 0.4458, 0.4618, 0.3221], ["O", 0.0879, 0.2228, 0.0795], ["N", 0.721, 0.7836, 0.9044], ["O", 0.3859, 0.874, 0.5352], ["Ta", 0.2138, 0.6474, 0.1069], ["O", 0.0655, 0.4994, 0.7858], ["O", 0.7193, 0.0481, 0.9764], ["Ta", 0.2746, 0.2206, 0.5336], ["N", 0.8164, 0.6534, 0.3425], ["O", 0.5959, 0.5861, 0.246], ["N", 0.4117, 0.3443, 0.1513], ["O", 0.0213, 0.5078, 0.513], ["N", 0.3722, 0.2624, 0.6584], ["Nd", 0.4307, 0.6849, 0.5932], ["N", 0.7929, 0.9167, 0.6603], ["N", 0.8366, 0.6604, 0.6282], ["Nd", 0.2023, 0.916, 0.4107], ["O", 0.6006, 0.4358, 0.4733], ["O", 0.1769, 0.8477, 0.664], ["Ta", 0.7638, 0.7786, 0.7292], ["O", 0.0841, 0.5346, 0.1466], ["O", 0.2563, 0.0623, 0.5561], ["Ta", 0.055, 0.8554, 0.1319], ["O", 0.3825, 0.2627, 0.4132]]}, "run_times": ["r²SCAN and HSE06 on the channel's crystal in our DFT code (4 atoms): 11 s on 16 vCPUs (Intel Xeon).", "melt, quench and vibrations of the glass with PET-MAD, 6 runs (93 atoms): 1,713 to 1,900 s each on 4 vCPUs (AMD EPYC).", "r²SCAN relaxation of the glass in our DFT code, 6 runs (93 atoms): 199 to 787 s each on 16 vCPUs (AMD EPYC, Intel Xeon).", "levels of the glass in our DFT code, once with HSE06 and twice with dielectric-dependent PBE0, 6 runs (93 atoms): 204 to 430 s each on 16 vCPUs (AMD EPYC, Intel Xeon).", "melt and quench of the insulator on the channel with PET-MAD, 10 runs (282 atoms): 1,299 to 1,952 s each on 16 vCPUs (AMD EPYC).", "r²SCAN relaxation of the stack in our DFT code, 10 runs (372 atoms): 650 to 1,608 s each on 16 vCPUs (AMD EPYC, Intel Xeon)."]}